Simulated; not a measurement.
{"formula": "RuSb2", "space_group": "Pnnm", "property": "sound speeds, the Debye temperature, and rough estimates of the thermal conductivity", "method": {"name": "Christoffel's equation for sound, starting from the crystal as relaxed in BLYP", "program": "dft", "run_in": "BLYP", "by_quantity": ["Debye temperature, longitudinal speed of sound, transverse speed of sound: BLYP, from the elastic constants"], "in_general": "The elastic constants, from strained cells in the ground state's own method, give the speeds and the Debye temperature. Cahill's model gives the conductivity of a glass, and Slack's formula a rough one for the crystal, with no scattering calculated and the anharmonicity guessed from Poisson's ratio. In our test on 51 measured crystals, with r²SCAN's elastic constants, Slack's was typically off by a factor of 2.6, either way. The ground state's own program gives the stresses. Our own scripts fit the elastic constants to them, and apply the published formulas."}, "values": {"longitudinal_sound_speed_of_a_polycrystal_in_km/s": 4.72, "shear_sound_speed_of_a_polycrystal_in_km/s": 2.86, "Debye_mean_of_the_sound_speeds_in_km/s": 3.13, "highest_sound_speed_in_any_direction_in_km/s": 5.3, "lowest_sound_speed_in_any_direction_in_km/s": 2.28, "acoustic_impedance_of_a_polycrystal_in_MRayl": 38.6, "Debye_temperature_from_the_elastic_constants_in_K": 326, "least_lattice_thermal_conductivity_at_300_K_by_Cahill's_model_in_W/(m_K)": 0.66, "lattice_thermal_conductivity_at_300_K_by_Slack's_formula_in_W/(m_K)": 21.2}, "structure": {"cell": {"a": 6.105, "b": 6.878, "c": 3.334}, "sites": [["Ru", "2a", 0, 0, 0], ["Sb", "4g", 0.184, 0.3592, 0]], "relaxed_in": "BLYP", "starting_structure": "a measured one from the Crystallography Open Database"}, "notes_on_the_results": {"notes": ["Sound, from the elastic constants by the DFT code's BLYP: in a polycrystal 4.72 km/s lengthwise and 2.86 in shear, from a bulk modulus of 93.2 GPa, a shear modulus of 66.8 GPa and a density of 8.17 g/cm³. Its acoustic impedance is 38.6 MRayl.", "The three waves' speeds in km/s are 4.81, 3.37 and 3.08 along a; 5.22, 3.37 and 2.28 along b; 4.24, 3.08 and 2.28 along c. Over all directions they range from 2.28 to 5.30.", "Debye temperature: 326 K, from a mean speed of 3.13 km/s, which is over the single crystal's directions and weights the slowest waves most.", "Cahill's model gives 0.66 W/(m K) at 300 K for the conductivity that its lattice would have as a glass, which is roughly the least that it could have.", "Slack's formula gives 21 W/(m K) at 300 K, for 6 atoms in the primitive cell and a Grüneisen parameter of 1.33, which is only guessed from Poisson's ratio, 0.21. No scattering of phonons was calculated."]}, "run_times": {"this_calculation": ["BLYP relaxation in a fixed cell for the elastic constants, 6 runs (6 atoms, 2,200 k-points): from 33 s (4 steps) to 57 s (5 steps) on 16 vCPUs (AMD EPYC), summing to 4.3 min."]}}